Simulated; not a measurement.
{"formula": "YGa3(BO3)4", "space_group": "R32", "property": "Seebeck coefficient against doping and temperature", "of": {"carriers": "electrons"}, "method": {"name": "Boltzmann equation at a constant relaxation time, on r²SCAN's bands with spin–orbit coupling", "program": "The DFT code and BoltzTraP2 26.3.1", "known_error": "In our only tests with gaps over 1 eV in r²SCAN, on three oxides and TiCoSb, whose gaps reach 2.2 eV, it fell short of all 14 measured coefficients, typically by a third."}, "notes": ["BoltzTraP2 interpolated the bands from 90 k-points that symmetry leaves distinct, and misses further points near the edges by about 1 meV.", "Each mass is that of one parabolic band with as many electrons and the same conductivity or Seebeck coefficient.", "The values without an axis are for grains of all orientations side by side.", "While one sign of carrier conducts, the coefficient depends on how the relaxation time changes with energy, and not on its length. The second set of values has scattering in proportion to the density of states, which in doped crystals missed measurements by more, nearly always falling short, and sometimes had the wrong sign.", "Doping only moves the Fermi level in the static crystal's bands, which is crude at 10²¹ per cm³. Phonon drag and polarons are left out, and whether the crystal can be so doped or so heated isn't calculated.", "The remaining notes are on the crystal's structure and ground state.", "The gap in r²SCAN is typically 20 to 30% too narrow, by our tests."], "structure": {"cell": {"a": 9.45, "c": 7.433}, "sites": [["Y", "3a", 0, 0, 0], ["Ga", "9d", 0.5511, 0, 0], ["B", "3b", 0, 0, 0.5], ["B", "9e", 0.4465, 0, 0.5], ["O", "9e", 0.5919, 0, 0.5], ["O", "9e", 0.8543, 0, 0.5], ["O", "18f", 0.0272, 0.2123, 0.1832]], "relaxed_in": "r²SCAN", "starting_structure": "a calculated one from the Materials Project"}, "values": {"net_doping_per_cm3": [1e+18, 1e+19, 1e+20, 1e+21], "seebeck_coefficient_microvolt_per_K": {"300 K": [-434, -244, -120, -50], "600 K": [-585, -390, -219, -88], "900 K": [-668, -471, -282, -116]}, "seebeck_coefficient_with_scattering_by_density_of_states_microvolt_per_K": {"300 K": [-364, -175, -16, -4], "600 K": [-469, -273, -93, 1], "900 K": [-548, -351, -161, -17]}, "seebeck_coefficient_by_axis_microvolt_per_K": {"a": {"300 K": [-434, -246, -121, -51], "600 K": [-587, -392, -220, -86], "900 K": [-668, -470, -280, -112]}, "c": {"300 K": [-431, -242, -117, -48], "600 K": [-581, -386, -215, -93], "900 K": [-670, -473, -285, -128]}}, "conductivity_over_relaxation_time_1e18_per_ohm_m_s": {"300 K": [0.046, 0.45, 3.8, 22], "600 K": [0.033, 0.33, 2.9, 18], "900 K": [0.023, 0.23, 2.1, 15]}, "conductivity_over_relaxation_time_by_axis_1e18_per_ohm_m_s": {"a": {"300 K": [0.047, 0.47, 4.0, 24], "600 K": [0.035, 0.34, 3.1, 20], "900 K": [0.024, 0.24, 2.2, 16]}, "c": {"300 K": [0.042, 0.42, 3.4, 18], "600 K": [0.03, 0.29, 2.6, 16], "900 K": [0.02, 0.2, 1.9, 13]}}, "fermi_level_above_the_conduction_band_bottom_eV": {"300 K": [-0.06, 0.0, 0.1, 0.25], "600 K": [-0.2, -0.08, 0.05, 0.23], "900 K": [-0.39, -0.21, -0.03, 0.19]}, "conductivity_mass_in_electron_masses": {"300 K": [0.62, 0.63, 0.74, 1.3], "600 K": [0.85, 0.86, 0.97, 1.5], "900 K": [1.2, 1.2, 1.3, 1.9]}, "seebeck_mass_in_electron_masses": {"300 K": [0.63, 0.65, 0.97, 1.7], "600 K": [1.0, 1.0, 1.2, 1.5], "900 K": [1.3, 1.3, 1.4, 1.4]}, "highest_power_factor_over_relaxation_time_1e10_W_per_m_K2_s": {"300 K": 7.8, "600 K": 18, "900 K": 24}, "doping_at_that_power_factor_per_cm3": {"300 K": 4e+20, "600 K": 4e+20, "900 K": 5e+20}, "seebeck_coefficient_at_that_power_factor_microvolt_per_K": {"300 K": -84, "600 K": -139, "900 K": -169}, "with_a_coefficient_of_at_least_100_microvolt_per_K": {"highest_power_factor_over_relaxation_time_1e10_W_per_m_K2_s": {"300 K": 7.3}, "doping_at_that_power_factor_per_cm3": {"300 K": 2e+20}, "seebeck_coefficient_at_that_power_factor_microvolt_per_K": {"300 K": -100}}, "gap_of_these_bands_eV": 5.56}, "ground_state": {"method": "r²SCAN", "program": "dft", "energy_above_hull_meV_per_atom": 5, "magnetic_order": "none"}, "notes_on_the_results": {"notes": ["The bands have a gap of 5.56 eV, against a gap of 5.55 eV without spin–orbit coupling.", "Within 0.3 eV of their bottom, the conduction bands have minima at Γ (one valley) and at a point near k = (0.01, 0, 0.6) (2 valleys, 0.13 eV higher). Here k is in the reciprocal axes of the conventional cell. Valleys with a barrier of under 15 meV between them count as one.", "The highest power factor is sought among the dopings of 10¹⁷ to 10²¹ per cm³ that give the coefficient the carriers' own sign, and leave the Fermi level within 0.5 eV of the gap. At 300 K its coefficient is under 100 μV/K in size, so the carriers' own conduction of heat would leave a poor thermoelectric."]}, "run_times": {"this_property": ["r²SCAN+SOC single point with band energies, 3 runs (20 atoms, 54 k-points): from 19 s (bands at 34 k-points) to 21 s (bands at 8 k-points) on 16 vCPUs, summing to 59 s.", "BoltzTraP2, band interpolation and Boltzmann transport (20 atoms, 26 bands, 90 irreducible k-points): 9 s on 4 vCPUs (AMD EPYC).", "BoltzTraP2, band interpolation and search for valleys (20 atoms, 26 bands, 90 irreducible k-points): 2 s on 4 vCPUs (AMD EPYC).", "Together these used 16 vCPU-minutes."]}}